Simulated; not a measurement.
{"formula": "CeEuP2", "space_group": "R-3m", "property": "Bader charges", "method": {"name": "r²SCAN+rVV10, with Bader's analysis of the density", "program": "our DFT code", "known_error": "In our tests on over 100 crystals, our DFT code's and VASP's mean charges of an element differed by 0.01 e in the median, and by about 0.3 e at most, in perchlorates, where our DFT code's match a calculation with all the electrons."}, "notes": ["A Bader charge is not an oxidation state: in a salt it's usually smaller, and in an alloy it also counts how the atoms share the space.", "Our own script averages the atoms' charges, and gives any maximum of the density on a bond between two like atoms of a non-metal or metalloid to those atoms.", "Electrons between the atoms, as in an electride, count as an atom's unless the density has a maximum there.", "The remaining notes are on the crystal's structure and ground state.", "r²SCAN leaves the 4f electron of trivalent Ce at the Fermi level, which can make an insulator a metal. A partly filled 4f shell has several states in r²SCAN, and a calculation can end in one that is up to 0.1 eV per atom above the lowest. r²SCAN can make the volume of a compound of divalent Eu 5% too small.", "r²SCAN+rVV10 can give a metal moments that are too large, or that the real one lacks, and can choose the wrong order."], "caution": "The crystal's structure or ground state is in some doubt; see the notes after the results.", "values": {"mean_charges_e": {"Ce": 1.71, "Eu": 1.49, "P": -1.6}, "mean_basin_volumes_Å3": {"Ce": 20.0, "Eu": 19.5, "P": 30.4}}, "structure": {"cell": {"a": 4.14, "c": 20.258}, "sites": [["Ce", "3a", 0, 0, 0], ["Eu", "3b", 0, 0, 0.5], ["P", "6c", 0, 0, 0.2546]], "relaxed_in": "r²SCAN+rVV10", "starting_structure": "a calculated one from the Alexandria database"}, "ground_state": {"method": "r²SCAN+rVV10", "program": "our DFT code", "energy_above_hull_meV_per_atom": 0, "magnetic_order": "ferromagnetic", "kind_of_order_is_decided_in_this_method": false}, "notes_on_the_results": {"notes": ["The remaining notes are on the crystal's structure and ground state.", "The magnetic order is undecided, since the lowest states are too close to rank with confidence.", "r²SCAN puts europium's filled 4f states too high, which often closes a gap, and then makes its magnetic order unreliable. In that functional the crystal's electrons nearly fill whole bands, so the real one may well be a semiconductor."]}, "run_times": {"this_property": ["Our DFT code, r²SCAN+rVV10 single point with Bader charges (4 atoms, 2,048 k-points, spin-polarised): 94 s on 16 vCPUs (Intel Xeon)."]}}